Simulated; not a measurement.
{"material": "A free film of antipolar orthorhombic (Pbca) HfO2 with (100) faces, 6 layers of cations thick, at -1.5% biaxial strain, bare", "series": ["A free film of antipolar orthorhombic (Pbca) HfO2 with (100) faces, 6 layers of cations thick, bare. What changes is the strain.", "A free film of HfO2 with faces that come from the fluorite cube's {100}, 6 layers of cations thick, at -1.5% biaxial strain, bare. What changes is the phase and its face.", "A free film of a compound in the phase antipolar orthorhombic (Pbca) with (100) faces, 6 layers of cations thick, at -1.5% biaxial strain, bare. What changes is the compound."], "method": "Plane-wave PAW DFT in VASP 6.6.1, with static nuclei and a 600 eV cutoff, on a neutral periodic film of Hf12O24 with 14 Å of vacuum and a dipole correction. It was cut from the crystal's r²SCAN+rVV10 structure (indexed on a cell of 9.976, 5.215 and 5.042 Å at 90.0°, 90.0° and 90.0°), with a face of 4.966 × 5.137 Å at 90.0°. Energies are on a 2×2 k-mesh that is shifted off Γ. Levels are on a 2×2 one with Γ, which can miss a band's edge, and so are HSE06's energies, as differences from r²SCAN+rVV10's. One-shot HSE06 is HSE06's energy and levels on r²SCAN+rVV10's orbitals, without self-consistency. There is no vibrational energy, substrate or electrode. The learned potential PET-MAD, with an electrostatic term of ours, relaxed 333 arrangements of a face on 2 cuts of the crystal, with the inside held, and then 35 whole films. It also relaxed 40 starts made from the forms that like films take at another thickness or strain, in a smaller cell or in a like compound. This film comes from such a start. With steps from PET-MAD, r²SCAN+rVV10 relaxed 10 structures, and this is the lowest that keeps the phase. The others ended +0.20, +0.22, +0.22, +0.26, +0.28, +0.29, +0.31, -0.95 and -1.52 eV from it. No larger cell was searched, and no other phase unless this film or a like one fell into it. Every atom was free, with no symmetry. The other functionals' values are single points on that structure and on its crystal's. By our own marks, a film keeps its phase if at most a twentieth of its middle layers' bonds break, as few are new, and as vectors they lie within 0.35 Å of the crystal's on average. A bond that moves by over 1.2 Å counts as broken.", "known_errors": ["r²SCAN+rVV10's bare surface energies, as means over Wulff shapes, against 17 measured on oxides, nearly all by calorimetry on powders: 28% off on average (our mark is 25%), and 7 are too large in size; the changes between them are 79% off (mark 50%), and 37 of 49 go the right way. This missed our marks. The measurements disagree too: monoclinic ZrO2 has 3.45 J/m² by its heat of solution (Radha et al., 2009), and 1.93 by that of adsorbing water (Drazin and Castro, 2015).", "r²SCAN+rVV10's shifts of the outer atoms, against 18 from diffraction on TiO2, Al2O3, MgO and ZnO: 64% off on average (our mark is 40%), and 12 are too large in size; 16 of 18 have the right sign. This missed our marks.", "The crystals' ionisation energies in HSE06, one-shot or self-consistent, against 9 from photoemission on oxides and GaN: 7% off on average (our mark is 10%), and 3 are too large in size; the changes between them are 71% off (mark 50%), and 24 of 27 go the right way. This missed our marks.", "A search with twice the effort, from another seed, found a lower form, by over 0.02 J/m², in 0 of 40 bare films that keep their phase. The largest gain was 0.00 J/m², or 0% of their mean surface energy.", "The records give the forms so found, but a film with no such start may have missed as much.", "In PBEsol, Quantum ESPRESSO's energies for each area differ from VASP's by 1.1% on average, in 82 of our bare films.", "On average over the 348 of our bare HfO2 films that had both, one-shot HSE06 differs from self-consistent HSE06 by 0.3% in the energy for each area, +0.05 eV (+0.6%) in the ionisation energy and +0.13 eV (+2.5%) in the gap.", "Another code, our DFT code, with its own PAW files, puts the polar, antipolar and tetragonal crystals' r²SCAN+rVV10 energies over the monoclinic's within 2.1 meV per cation of VASP's, and within 3.5%."], "doubts": ["Some of these results are doubtful; see the notes after them."], "thickness_at_the_crystal's_density_nm": 1.51, "r²SCAN+rVV10_phase": "Of the 44 bonds that its middle has as cut, it has broken 2, and it has made 0 new. As vectors they lie 0.34 Å from the crystal's. The coordination there is 6.2. So it passes our marks. It is only metastable, as another film that was found lies 1.52 eV a cell (126 meV per cation) lower in r²SCAN+rVV10, at the same lattice. Of the 40 bonds that that one's middle has as cut, it has broken 14, and it has made 7 new. As vectors they lie 0.95 Å from the crystal's. The coordination there is 6.5. So it has left its phase, as it was cut. Of the compound's crystals that we calculated, each turned and strained to fit, the nearest to its middle is monoclinic (P2₁/c), with the atoms a root-mean-square 0.22 Å off, and the next is non-polar orthorhombic (Pbcn), at 0.32 Å. That is no close fit.", "energies": {"about": "The film's energy over that of its crystal under the same strain, for the area of its two faces, so it's their mean.", "excess_energy_J_per_m2": {"r²SCAN+rVV10": 2.405, "r²SCAN": 2.088, "PBEsol": 2.014, "LDA": 2.37, "one-shot HSE06": 1.923, "HSE06": 1.915, "spread_as_percent_of_the_main_value": 20}, "the_compound's_usual_phase": "monoclinic (P2₁/c)", "the_film's_energy_over_that_phase's_crystal_meV_per_cation": {"r²SCAN+rVV10": 684.3, "r²SCAN": 626.5, "PBEsol": 598.0, "LDA": 658.9, "one-shot HSE06": 590.1, "HSE06": 588.8}, "its_own_crystal's_part_of_that_meV_per_cation": {"r²SCAN+rVV10": 46.0, "r²SCAN": 72.4, "PBEsol": 63.6, "LDA": 29.8, "one-shot HSE06": 79.8, "HSE06": 80.5}}, "r²SCAN+rVV10_stress": {"about": "The film's stress beyond its crystal's, as the mean of its two faces. It's positive where a face would shrink, and x is along the cell's first axis.", "excess_stress_N_per_m": {"xx": 4.16, "yy": 7.58, "xy": 0.03}, "the_crystal's_own_GPa": {"xx": -6.79, "yy": -7.44, "xy": 0.01}}, "levels_eV": {"the_top's_vacuum_over_the_bottom's": {"r²SCAN+rVV10": 0.0, "r²SCAN": 0.0, "PBEsol": 0.0, "LDA": 0.0, "HSE06": 0.0}, "about_the_edges": "Against the vacuum beside each face. The film's own edges are its last filled and first empty levels, wherever in the film they lie. The crystal's edges are those of the bulk, placed by the mean potential at the middle layers' cations, so they leave out surface states and confinement.", "the_film's_own_edges": {"r²SCAN+rVV10": {"top": {"ionisation_energy": 7.62, "electron_affinity": 3.42}, "bottom": {"ionisation_energy": 7.62, "electron_affinity": 3.42}, "gap": 4.21}, "one-shot HSE06": {"top": {"ionisation_energy": 8.4, "electron_affinity": 2.93}, "bottom": {"ionisation_energy": 8.4, "electron_affinity": 2.93}, "gap": 5.47}, "HSE06": {"top": {"ionisation_energy": 8.35, "electron_affinity": 3.0}, "bottom": {"ionisation_energy": 8.35, "electron_affinity": 3.0}, "gap": 5.35}}, "the_crystal's_edges": {"r²SCAN+rVV10": {"top": {"ionisation_energy": 7.94, "electron_affinity": 3.0}, "bottom": {"ionisation_energy": 7.94, "electron_affinity": 3.0}, "gap": 4.94}, "one-shot HSE06": {"top": {"ionisation_energy": 8.7, "electron_affinity": 2.51}, "bottom": {"ionisation_energy": 8.7, "electron_affinity": 2.51}, "gap": 6.19}, "HSE06": {"top": {"ionisation_energy": 8.7, "electron_affinity": 2.6}, "bottom": {"ionisation_energy": 8.7, "electron_affinity": 2.6}, "gap": 6.1}}}, "r²SCAN+rVV10_structure": {"about": "Coordinations are Hoppe's effective ones, with their weighted bond lengths. An anion's charge is Bader's, with its hydrogens'. A face's anions are those down to 1.2 Å under its outer layer of cations.", "space_group_within_0.05_A": "P2_1", "its_cut_leaves_two_like_faces": true, "the_crystal": {"coordination": 6.9, "bond_A": 2.122, "bader_charge_e": 2.66, "anions": ["8 O on 3 cations at 2.09 Å, -1.33 e", "8 O on 4 cations at 2.15 Å, -1.33 e"]}, "layers_of_cations_from_the_top": {"coordination": [5.0, 6.4, 6.3, 6.2, 6.4, 5.0], "bond_A": [2.055, 2.119, 2.101, 2.101, 2.119, 2.055], "bader_charge_e": [2.59, 2.66, 2.65, 2.65, 2.66, 2.59]}, "spacings_between_them_A": [2.629, 2.55, 2.683, 2.551, 2.629], "their_changes_from_the_crystal's_percent": [-3.0, 9.1, -1.1, 9.1, -3.0], "each_face's_anions_and_any_foreign_ones_inside": {"top": ["2 O on 2 cations at 2.02 Å, -1.27 e", "1 O on 3 cations at 2.08 Å, -1.31 e", "1 O on 4 cations at 2.22 Å, -1.34 e"], "bottom": ["2 O on 2 cations at 2.02 Å, -1.27 e", "1 O on 3 cations at 2.08 Å, -1.31 e", "1 O on 4 cations at 2.22 Å, -1.34 e"]}, "cell_A": [[4.966, 0.0, 0.0], [0.0, 5.137, 0.0], [0.0, 0.0, 29.1]], "fractional_positions": {"O": "0.4780 0.6841 0.7593; 0.9811 0.2093 0.7527; 0.9422 0.7511 0.6955; 0.4576 0.1944 0.6896; 0.4498 0.7014 0.6716; 0.9331 0.2654 0.6606; 0.0116 0.7581 0.5993; 0.5195 0.1896 0.5954; 0.5006 0.6854 0.5876; 0.0488 0.2658 0.5723; 0.6508 0.8790 0.5152; 0.1184 0.6470 0.5095; 0.6183 0.3527 0.4906; 0.1507 0.1209 0.4848; 0.5488 0.7341 0.4278; 0.0006 0.3150 0.4124; 0.0193 0.8109 0.4045; 0.5116 0.2419 0.4007; 0.4333 0.7353 0.3394; 0.9501 0.2995 0.3284; 0.9580 0.8065 0.3103; 0.4424 0.2496 0.3044; 0.4815 0.7915 0.2472; 0.9784 0.3168 0.2407", "Hf": "0.2413 0.9345 0.7269; 0.7252 0.4488 0.7212; 0.7208 0.9402 0.6387; 0.2509 0.4381 0.6288; 0.2790 0.9655 0.5464; 0.7806 0.5230 0.5458; 0.2807 0.4769 0.4542; 0.7790 0.0345 0.4536; 0.7508 0.5621 0.3712; 0.2206 0.0604 0.3613; 0.2256 0.5521 0.2788; 0.7414 0.0662 0.2730"}}, "notes_on_the_results": {"doubts": ["Any faces with which it leaves its phase are passed over, so its faces needn't be those that it has at other thicknesses.", "It may be partway to the polar orthorhombic (Pca2₁) phase, whose crystal, turned and evenly strained, fits its middle better than its own does: the atoms are a root-mean-square 0.25 Å off, against 0.27.", "It lies on another cut of the crystal than the one that breaks the fewest bonds, on which it ended higher or left its phase. Like films may lie on either cut, and a difference between them can be mainly due to that.", "Though it passes our marks, it may lie between the polar and antipolar phases, so its energy and stress aren't counted as its faces' own.", "No barrier towards the lower film was calculated, so this one may only rest on a shoulder on the way there."]}, "run_times": ["a crystal's r²SCAN+rVV10 relaxation in VASP, with steps from PET-MAD, 4 runs (12 to 24 atoms): 415 to 493 s each on 16 vCPUs (AMD EPYC).", "a search of the faces with the learned potential PET-MAD, 3 runs (36 atoms): 97 to 173 s each on 16 vCPUs (AMD EPYC).", "a film's r²SCAN+rVV10 relaxation in VASP, with steps from PET-MAD, 10 runs (36 atoms): 267 to 1,389 s each on 16 vCPUs (AMD EPYC, Intel Xeon).", "relaxations with the learned potential PET-MAD, 7 runs (36 atoms): 34 to 81 s each on 8 vCPUs (AMD EPYC, Intel Xeon).", "a film's single points in VASP, in r²SCAN+rVV10, r²SCAN, PBEsol and the LDA, with Bader's charges by critic2 (36 atoms): 416 s on 16 vCPUs (AMD EPYC).", "a film's one-shot HSE06 single point in VASP, after one in r²SCAN+rVV10 (36 atoms): 261 s on 16 vCPUs (AMD EPYC).", "a film's HSE06 single point in VASP, after one in r²SCAN+rVV10 (36 atoms): 1,711 s on 32 vCPUs (AMD EPYC).", "a crystal's single points in VASP, in r²SCAN+rVV10, r²SCAN, PBEsol and the LDA, with Bader's charges by critic2, 2 runs (24 atoms): 301 to 362 s each on 8 vCPUs (AMD EPYC).", "a crystal's one-shot HSE06 single point in VASP, after one in r²SCAN+rVV10, 3 runs (24 atoms): 122 to 238 s each on 16 vCPUs (AMD EPYC, Intel Xeon).", "a crystal's HSE06 single point in VASP, after one in r²SCAN+rVV10, 4 runs (12 to 24 atoms): 583 to 3,796 s each on 32 vCPUs (AMD EPYC, Intel Xeon).", "a crystal's single points in VASP, in r²SCAN+rVV10, r²SCAN, PBEsol and the LDA, with Bader's charges by critic2, 2 runs (12 to 24 atoms): 176 to 325 s each on 16 vCPUs (AMD EPYC).", "a crystal's one-shot HSE06 single point in VASP, after one in r²SCAN+rVV10 (12 atoms): 135 s on 8 vCPUs (AMD EPYC).", "a crystal's r²SCAN+rVV10 relaxation in VASP, with steps from PET-MAD, 6 runs (12 atoms): 264 to 519 s each on 8 vCPUs (AMD EPYC)."]}